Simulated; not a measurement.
{"formula": "AgPbRhF6", "space_group": "P4_2nm", "property": "orbital make-up of the electronic states", "method": {"name": "r²SCAN, with Löwdin's projections of the states", "program": "our DFT code", "known_error": "In our tests on 61 crystals, our DFT code and VASP agreed within 0.05 eV on a centre and 1 point on a share nine times in ten, but another choice of orbitals often changes a share by 10 to 60% of itself, and typically moves a centre by 0.1 eV, or by 0.3 for an early metal's d and 0.7 for a metal's p."}, "notes": ["Our DFT code projects the states on free atoms' orbitals, made orthogonal by Löwdin's method, and our own script averages over energy, so counts and shares are approximate.", "A shell's centre is the mean energy of the middle 80% of its filled states, over all its element's atoms, and its marks are the means around their 10% and 90% points. Its count includes its share of the bonds, so a formally empty shell has one too.", "What a shell has below the lowest energy that is counted, as in the 2s bands of N, O and F, is left out, so its count can be short.", "Energies are from the valence-band top, and states are counted down to −12 eV, or −17 for Pb 6s. A shell may have gaps between its marks, so its centre is a mean and needn't be a level. Weight in a distant band can pull a mark far out, and the centre too.", "The shares of the highest filled and the lowest empty state are means over any states that are degenerate with them. Those within 0.3 eV can differ, since a flatter band nearby can outweigh that state.", "The rest of the states lies in shells that aren't named, such as most elements' outer s, or in no orbital, as between the atoms. Most metals' empty p shells aren't projected on, so their neighbours' counts and shares take in part of that weight.", "These states are calculated without spin–orbit coupling, which would split Pb 6p.", "The remaining notes are on the crystal's structure and ground state.", "r²SCAN puts Cu's and Ag's filled d levels too high, so such a compound's gap is typically 1 to 2 eV too narrow, and can close.", "With spin–orbit coupling a gap in r²SCAN is usually too narrow, so it needn't be nearer the real one than the gap without."], "structure": {"cell": {"a": 5.261, "c": 10.597}, "sites": [["Ag", "2a", 0, 0, 0], ["Pb", "2a", 0, 0, 0.3245], ["Rh", "2a", 0, 0, 0.6626], ["F", "4c", 0.1767, 0.1767, 0.8036], ["F", "4c", 0.1801, 0.1801, 0.5237], ["F", "4c", 0.2327, 0.2327, 0.1631]], "relaxed_in": "r²SCAN", "starting_structure": "a calculated one from the Alexandria database"}, "values": {"filled_shells": {"Ag 4d": {"electrons_per_atom": 9.9, "centre_eV": -1.4, "lower_mark_eV": -2.8, "upper_mark_eV": -0.8}, "Pb 6s": {"electrons_per_atom": 1.9, "centre_eV": -6.04, "lower_mark_eV": -8.3, "upper_mark_eV": -2.3}, "Pb 6p": {"electrons_per_atom": 0.6, "centre_eV": -5.22, "lower_mark_eV": -6.5, "upper_mark_eV": -2.0}, "Rh 4d": {"electrons_per_atom": 7.1, "centre_eV": -2.01, "lower_mark_eV": -6.3, "upper_mark_eV": -0.3}, "F 2p": {"electrons_per_atom": 5.6, "centre_eV": -4.68, "lower_mark_eV": -6.3, "upper_mark_eV": -2.7}}, "shares_within_0.3_eV_of_the_valence_band_top_percent": {"Rh 4d": 53, "F 2p": 26, "Ag 4d": 15, "Pb 6s": 2, "Pb 6p": 1, "the rest": 2}, "shares_within_0.3_eV_of_the_conduction_band_bottom_percent": {"Rh 4d": 58, "F 2p": 19, "Pb 6p": 10, "Ag 4d": 1, "the rest": 12}, "shares_of_the_highest_filled_state_percent": {"Rh 4d": 45, "F 2p": 28, "Ag 4d": 22, "Pb 6s": 3, "the rest": 2}, "shares_of_the_lowest_empty_state_percent": {"Rh 4d": 56, "F 2p": 15, "Pb 6p": 12, "the rest": 16}}, "ground_state": {"method": "r²SCAN", "program": "our DFT code", "energy_above_hull_meV_per_atom": 44, "magnetic_order": "none"}, "run_times": {"this_property": ["Our DFT code, r²SCAN single point with density of states (18 atoms, 75 k-points, 726-point k-mesh for the density of states): 51 s on 16 vCPUs (Intel Xeon)."]}}